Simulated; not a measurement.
{"series": "Ions by the loss of H from CHX, in the gas", "what_changes": "the ligand X", "about": "These values are gathered from the members' own records, and the series may have further members that aren't given here. A pair of members is compared in the methods that have both. The methods disagree on it if two put it in opposite orders, each by more than any stated margin, and it's otherwise too close to tell if one is within that margin. Signs are counted likewise. A percentage is null where the mean size is within the margin. Agreement between methods doesn't show that they're right.", "quantities": [{"quantity": "the threshold at 0 K of dissociative attachment, with the electron on what is lost, in eV", "methods_and_checks": ["A threshold is the least energy that an electron has to bring for the parts at rest, with no barrier or resonance calculated, and a negative one means that the step gives out energy. Single points in PySCF, in a triple-zeta basis with diffuse functions (quadruple zeta for CCSD(T)), on ωB97X-D3(BJ) structures, with a shared spin–orbit shift and, unless the value is vertical, zero-point energy. A member may never have been made. Each ion has the lowest form that any start reached. Other isomers weren't searched for, and may lie lower. Thresholds of attachment aren't checked against measurements."], "members": [{"member": "e⁻ + CH2 → CH + H⁻ (X = H)", "ωB97M-V": 3.53, "PBE0-D3(BJ)": 3.92, "r²SCAN-D4": 4.01, "B2GP-PLYP-D3(BJ)": 3.81, "CCSD(T)": 3.56}, {"member": "e⁻ + CHCl → CCl + H⁻ (X = Cl)", "note": "The methods disagree on the spin of CHCl: the triplet is lower in PBE0-D3(BJ), by up to 0.04 eV. The relaxed CHCl is taken as the singlet in every method. In the reference determinant of CCSD(T), CHCl is a mixture of spins (⟨S²⟩ is 0.42, against 0.00 for a pure singlet), which makes CCSD(T) less sure.", "ωB97M-V": 2.61, "PBE0-D3(BJ)": 2.63, "r²SCAN-D4": 2.67, "B2GP-PLYP-D3(BJ)": 2.74, "CCSD(T)": 2.57}, {"member": "e⁻ + CHBr → CBr + H⁻ (X = Br)", "note": "The methods disagree on the spin of CHBr: the triplet is lower in PBE0-D3(BJ), by up to 0.05 eV. The relaxed CHBr is taken as the singlet in every method. In the reference determinant of CCSD(T), CHBr is a mixture of spins (⟨S²⟩ is 0.43, against 0.00 for a pure singlet), which makes CCSD(T) less sure.", "ωB97M-V": 2.69, "PBE0-D3(BJ)": 2.71, "r²SCAN-D4": 2.74, "B2GP-PLYP-D3(BJ)": 2.81, "CCSD(T)": 2.65}, {"member": "e⁻ + CHI → CI + H⁻ (X = I)", "note": "The methods disagree on the spin of CHI: the triplet is lower in PBE0-D3(BJ) and r²SCAN-D4, by up to 0.25 eV. The relaxed CHI is taken as the singlet in every method. In the reference determinant of CCSD(T), CHI is a mixture of spins (⟨S²⟩ is 0.48, against 0.00 for a pure singlet), which makes CCSD(T) less sure.", "ωB97M-V": 2.75, "PBE0-D3(BJ)": 2.76, "r²SCAN-D4": 2.61, "B2GP-PLYP-D3(BJ)": 2.87, "CCSD(T)": 2.69}], "agreement": {"margin": 0.05, "all methods": {"on_each_member's_sign": {"agree": 4, "disagree": 0}, "on_each_pair's_order": {"agree": 4, "disagree": 2}}, "PBE0-D3(BJ) against ωB97M-V": {"on_each_member's_sign": {"agree": 4, "disagree": 0}, "on_each_pair's_order": {"agree": 5, "disagree": 0, "too_close_to_tell": 1}, "mean_difference": 0.11, "mean_absolute_difference_as_percent_of_the_mean_size": 3.8, "mean_absolute_difference_in_changes_between_members_as_percent_of_their_mean_size": 40.4}, "r²SCAN-D4 against ωB97M-V": {"on_each_member's_sign": {"agree": 4, "disagree": 0}, "on_each_pair's_order": {"agree": 4, "disagree": 2}, "mean_difference": 0.113, "mean_absolute_difference_as_percent_of_the_mean_size": 6.3, "mean_absolute_difference_in_changes_between_members_as_percent_of_their_mean_size": 66.3}, "B2GP-PLYP-D3(BJ) against ωB97M-V": {"on_each_member's_sign": {"agree": 4, "disagree": 0}, "on_each_pair's_order": {"agree": 6, "disagree": 0}, "mean_difference": 0.163, "mean_absolute_difference_as_percent_of_the_mean_size": 5.6, "mean_absolute_difference_in_changes_between_members_as_percent_of_their_mean_size": 17.4}, "CCSD(T) against ωB97M-V": {"on_each_member's_sign": {"agree": 4, "disagree": 0}, "on_each_pair's_order": {"agree": 5, "disagree": 0, "too_close_to_tell": 1}, "mean_difference": -0.0275, "mean_absolute_difference_as_percent_of_the_mean_size": 1.5, "mean_absolute_difference_in_changes_between_members_as_percent_of_their_mean_size": 9.6}}}, {"quantity": "the threshold at 0 K of dissociative ionisation, in eV", "methods_and_checks": ["A threshold is the least energy that an electron has to bring for the parts at rest, with no barrier or resonance calculated, and a negative one means that the step gives out energy. Single points in PySCF, in a triple-zeta basis with diffuse functions (quadruple zeta for CCSD(T)), on ωB97X-D3(BJ) structures, with a shared spin–orbit shift and, unless the value is vertical, zero-point energy. A member may never have been made. Each ion has the lowest form that any start reached. Other isomers weren't searched for, and may lie lower. The check that follows covers only the members that are marked as within it. On 16 measured thresholds of dissociative ionisation (of halomethanes, three hydrides and three carbonyls), ωB97M-V is off by a mean of 0.25 eV (2.1%), which passes the limit of 3% that was set beforehand, as do its trends."], "members": [{"member": "e⁻ + CH2 → CH⁺ + H + 2 e⁻ (X = H)", "ωB97M-V": 14.96, "PBE0-D3(BJ)": 15.49, "r²SCAN-D4": 15.64, "B2GP-PLYP-D3(BJ)": 15.1, "CCSD(T)": 14.87}, {"member": "e⁻ + CHCl → CCl⁺ + H + 2 e⁻ (X = Cl)", "note": "It's within the check. The methods disagree on the spin of CHCl: the triplet is lower in PBE0-D3(BJ), by up to 0.04 eV. The relaxed CHCl is taken as the singlet in every method. In the reference determinant of CCSD(T), CHCl is a mixture of spins (⟨S²⟩ is 0.42, against 0.00 for a pure singlet), which makes CCSD(T) less sure.", "ωB97M-V": 12.16, "PBE0-D3(BJ)": 12.29, "r²SCAN-D4": 12.45, "B2GP-PLYP-D3(BJ)": 12.14, "CCSD(T)": 12.08}, {"member": "e⁻ + CHBr → CBr⁺ + H + 2 e⁻ (X = Br)", "note": "It's within the check. The methods disagree on the spin of CHBr: the triplet is lower in PBE0-D3(BJ), by up to 0.05 eV. The relaxed CHBr is taken as the singlet in every method. In the reference determinant of CCSD(T), CHBr is a mixture of spins (⟨S²⟩ is 0.43, against 0.00 for a pure singlet), which makes CCSD(T) less sure.", "ωB97M-V": 12.14, "PBE0-D3(BJ)": 12.21, "r²SCAN-D4": 12.35, "B2GP-PLYP-D3(BJ)": 12.04, "CCSD(T)": 12.0}, {"member": "e⁻ + CHI → CI⁺ + H + 2 e⁻ (X = I)", "note": "It's within the check. The methods disagree on the spin of CHI: the triplet is lower in PBE0-D3(BJ) and r²SCAN-D4, by up to 0.25 eV. The relaxed CHI is taken as the singlet in every method. In the reference determinant of CCSD(T), CHI is a mixture of spins (⟨S²⟩ is 0.48, against 0.00 for a pure singlet), which makes CCSD(T) less sure.", "ωB97M-V": 12.07, "PBE0-D3(BJ)": 12.07, "r²SCAN-D4": 12.01, "B2GP-PLYP-D3(BJ)": 11.84, "CCSD(T)": 11.79}], "agreement": {"margin": 0.05, "all methods": {"on_each_member's_sign": {"agree": 4, "disagree": 0}, "on_each_pair's_order": {"agree": 5, "disagree": 0, "too_close_to_tell": 1}}, "PBE0-D3(BJ) against ωB97M-V": {"on_each_member's_sign": {"agree": 4, "disagree": 0}, "on_each_pair's_order": {"agree": 5, "disagree": 0, "too_close_to_tell": 1}, "mean_difference": 0.182, "mean_absolute_difference_as_percent_of_the_mean_size": 1.4, "mean_absolute_difference_in_changes_between_members_as_percent_of_their_mean_size": 19.0}, "r²SCAN-D4 against ωB97M-V": {"on_each_member's_sign": {"agree": 4, "disagree": 0}, "on_each_pair's_order": {"agree": 5, "disagree": 0, "too_close_to_tell": 1}, "mean_difference": 0.28, "mean_absolute_difference_as_percent_of_the_mean_size": 2.4, "mean_absolute_difference_in_changes_between_members_as_percent_of_their_mean_size": 26.5}, "B2GP-PLYP-D3(BJ) against ωB97M-V": {"on_each_member's_sign": {"agree": 4, "disagree": 0}, "on_each_pair's_order": {"agree": 5, "disagree": 0, "too_close_to_tell": 1}, "mean_difference": -0.0525, "mean_absolute_difference_as_percent_of_the_mean_size": 1.0, "mean_absolute_difference_in_changes_between_members_as_percent_of_their_mean_size": 13.7}, "CCSD(T) against ωB97M-V": {"on_each_member's_sign": {"agree": 4, "disagree": 0}, "on_each_pair's_order": {"agree": 5, "disagree": 0, "too_close_to_tell": 1}, "mean_difference": -0.148, "mean_absolute_difference_as_percent_of_the_mean_size": 1.1, "mean_absolute_difference_in_changes_between_members_as_percent_of_their_mean_size": 7.5}}}, {"quantity": "the threshold at 0 K of dissociative attachment, with the electron on what remains, in eV", "methods_and_checks": ["A threshold is the least energy that an electron has to bring for the parts at rest, with no barrier or resonance calculated, and a negative one means that the step gives out energy. Single points in PySCF, in a triple-zeta basis with diffuse functions (quadruple zeta for CCSD(T)), on ωB97X-D3(BJ) structures, with a shared spin–orbit shift and, unless the value is vertical, zero-point energy. A member may never have been made. Each ion has the lowest form that any start reached. Other isomers weren't searched for, and may lie lower. Thresholds of attachment aren't checked against measurements."], "members": [{"member": "e⁻ + CH2 → CH⁻ + H (X = H)", "ωB97M-V": 3.06, "PBE0-D3(BJ)": 3.11, "r²SCAN-D4": 3.16, "B2GP-PLYP-D3(BJ)": 3.13, "CCSD(T)": 3.09}, {"member": "e⁻ + CHCl → CCl⁻ + H (X = Cl)", "note": "The methods disagree on the spin of CHCl: the triplet is lower in PBE0-D3(BJ), by up to 0.04 eV. The relaxed CHCl is taken as the singlet in every method. In the reference determinant of CCSD(T), CHCl is a mixture of spins (⟨S²⟩ is 0.42, against 0.00 for a pure singlet), which makes CCSD(T) less sure.", "ωB97M-V": 2.21, "PBE0-D3(BJ)": 1.95, "r²SCAN-D4": 1.99, "B2GP-PLYP-D3(BJ)": 2.07, "CCSD(T)": 2.13}, {"member": "e⁻ + CHBr → CBr⁻ + H (X = Br)", "note": "The methods disagree on the spin of CHBr: the triplet is lower in PBE0-D3(BJ), by up to 0.05 eV. The relaxed CHBr is taken as the singlet in every method. In the reference determinant of CCSD(T), CHBr is a mixture of spins (⟨S²⟩ is 0.43, against 0.00 for a pure singlet), which makes CCSD(T) less sure.", "ωB97M-V": 1.99, "PBE0-D3(BJ)": 1.74, "r²SCAN-D4": 1.79, "B2GP-PLYP-D3(BJ)": 1.86, "CCSD(T)": 1.92}, {"member": "e⁻ + CHI → CI⁻ + H (X = I)", "note": "The methods disagree on the spin of CHI: the triplet is lower in PBE0-D3(BJ) and r²SCAN-D4, by up to 0.25 eV. The relaxed CHI is taken as the singlet in every method. In the reference determinant of CCSD(T), CHI is a mixture of spins (⟨S²⟩ is 0.48, against 0.00 for a pure singlet), which makes CCSD(T) less sure.", "ωB97M-V": 1.76, "PBE0-D3(BJ)": 1.54, "r²SCAN-D4": 1.42, "B2GP-PLYP-D3(BJ)": 1.66, "CCSD(T)": 1.72}], "agreement": {"margin": 0.05, "all methods": {"on_each_member's_sign": {"agree": 4, "disagree": 0}, "on_each_pair's_order": {"agree": 6, "disagree": 0}}, "PBE0-D3(BJ) against ωB97M-V": {"on_each_member's_sign": {"agree": 4, "disagree": 0}, "on_each_pair's_order": {"agree": 6, "disagree": 0}, "mean_difference": -0.17, "mean_absolute_difference_as_percent_of_the_mean_size": 8.6, "mean_absolute_difference_in_changes_between_members_as_percent_of_their_mean_size": 23.3}, "r²SCAN-D4 against ωB97M-V": {"on_each_member's_sign": {"agree": 4, "disagree": 0}, "on_each_pair's_order": {"agree": 6, "disagree": 0}, "mean_difference": -0.165, "mean_absolute_difference_as_percent_of_the_mean_size": 9.5, "mean_absolute_difference_in_changes_between_members_as_percent_of_their_mean_size": 32.5}, "B2GP-PLYP-D3(BJ) against ωB97M-V": {"on_each_member's_sign": {"agree": 4, "disagree": 0}, "on_each_pair's_order": {"agree": 6, "disagree": 0}, "mean_difference": -0.075, "mean_absolute_difference_as_percent_of_the_mean_size": 4.9, "mean_absolute_difference_in_changes_between_members_as_percent_of_their_mean_size": 16.0}, "CCSD(T) against ωB97M-V": {"on_each_member's_sign": {"agree": 4, "disagree": 0}, "on_each_pair's_order": {"agree": 6, "disagree": 0}, "mean_difference": -0.04, "mean_absolute_difference_as_percent_of_the_mean_size": 2.4, "mean_absolute_difference_in_changes_between_members_as_percent_of_their_mean_size": 8.7}}}]}